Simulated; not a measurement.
{"material": "amorphous Zr₅₀Mo₃₈N₁₂", "nominal_atomic_percent": {"Mo": 38.0, "N": 12.0, "Zr": 50.0}, "how_its_cells_were_made": "The learned potential PET-MAD-S 1.6 cooled 6 melts of about 100 atoms (starting temperature 3500 to 3900 K) at 77 to 86 K/ps, with its pressure corrected to DFT's, to 45% of their starting temperature, and then to 300 K in a few ps. VASP, in r²SCAN at one k-point, without spin, then relaxed each glass's atoms and volume at 0 K. Springs keep nitrogen atoms from pairing while a cell is hot, so a real melt might lose that nitrogen as gas. So fast a quench leaves more disorder than a real glass has, and the composition may really crystallise or unmix.", "cell": "Number 1 of 6. One cell's values scatter about the glass's.", "atoms_in_the_cell": {"Mo": 38, "N": 12, "Zr": 50}, "structure": {"method": "A learned potential's quench, relaxed in r²SCAN by VASP.", "cubic_cell_side_angstrom": 12.207, "positions_angstrom": {"Mo": [[0.88, 1.88, 8.94], [11.8, 2.29, 11.25], [8.9, 4.46, 4.73], [5.02, 5.18, 9.09], [2.73, 1.45, 11.44], [10.02, 10.86, 9.29], [8.26, 9.79, 10.66], [2.67, 2.47, 1.42], [6.64, 5.32, 4.51], [5.3, 1.1, 10.36], [4.0, 11.14, 11.65], [9.31, 4.44, 8.95], [8.52, 2.95, 6.77], [8.12, 0.64, 1.66], [7.01, 11.75, 11.83], [11.27, 5.34, 4.18], [0.3, 9.52, 2.41], [1.23, 6.76, 3.8], [0.25, 1.37, 1.39], [1.64, 8.49, 0.4], [6.9, 5.55, 10.51], [10.31, 5.96, 6.76], [0.34, 6.78, 6.49], [0.65, 9.5, 5.08], [2.6, 11.14, 6.11], [8.59, 6.32, 2.9], [5.27, 7.04, 6.69], [3.98, 9.57, 8.08], [7.92, 0.21, 9.25], [9.06, 0.5, 6.74], [3.99, 8.28, 1.23], [10.99, 11.56, 1.91], [5.62, 10.77, 9.76], [2.93, 9.18, 10.32], [2.76, 8.12, 5.93], [0.19, 9.74, 9.77], [1.38, 9.18, 7.79], [10.6, 4.64, 10.99]], "N": [[5.36, 10.38, 3.85], [7.44, 7.51, 1.56], [7.0, 4.54, 0.19], [11.05, 0.57, 5.53], [1.14, 2.58, 5.09], [4.62, 3.69, 1.62], [8.96, 7.62, 7.4], [1.48, 6.36, 12.15], [4.71, 1.96, 5.46], [9.21, 11.64, 3.04], [10.68, 6.81, 11.47], [2.55, 5.03, 3.76]], "Zr": [[4.87, 3.7, 11.69], [2.73, 11.96, 9.03], [5.55, 10.79, 1.77], [3.34, 2.99, 9.02], [7.48, 11.22, 4.33], [5.49, 0.45, 7.25], [1.47, 4.17, 11.49], [4.39, 0.14, 4.22], [9.33, 7.38, 9.61], [0.08, 4.49, 8.62], [7.26, 3.51, 2.15], [2.35, 11.65, 1.59], [6.72, 2.88, 8.84], [4.25, 3.48, 3.68], [3.16, 9.49, 3.54], [9.84, 0.11, 11.71], [8.7, 6.28, 0.22], [8.22, 7.9, 5.32], [5.04, 3.94, 6.53], [2.66, 1.72, 6.34], [10.25, 1.82, 9.08], [7.78, 9.77, 7.73], [0.36, 7.02, 10.32], [10.47, 10.8, 4.71], [10.81, 9.02, 12.01], [6.28, 8.4, 3.18], [6.36, 8.55, 12.12], [5.23, 1.35, 1.29], [2.77, 5.56, 1.63], [12.14, 11.87, 7.3], [11.82, 6.3, 1.19], [5.82, 7.87, 9.22], [11.52, 2.68, 6.19], [9.73, 1.46, 3.93], [1.99, 4.66, 5.88], [2.8, 6.61, 8.31], [10.78, 8.89, 7.21], [8.07, 2.8, 11.5], [4.19, 6.5, 4.24], [0.55, 11.64, 11.39], [3.61, 6.63, 11.22], [7.57, 5.81, 7.47], [10.78, 7.87, 3.9], [0.89, 3.64, 3.22], [5.29, 9.73, 5.85], [10.36, 3.41, 1.51], [5.8, 5.89, 1.48], [0.72, 0.48, 4.22], [8.7, 9.69, 1.83], [6.83, 2.04, 4.82]]}}, "density": {"method": "The volume that VASP's r²SCAN gave after the learned potential's quench.", "known_error": "Against 31 measured amorphous metals it was 3% high on average, and its root-mean-square error in a change was 9%.", "g_per_cm3": 7.65}, "resistivity": {"method": "Calculated by the Kubo–Greenwood formula, in r²SCAN without spin, by our plane-wave PAW DFT code, at 500 eV on a shifted 3×3×3 mesh. The formula's delta function is broadened to a half-width of 0.1 eV at 1/e of its height. The conductivity is averaged over the axes. The structure is VASP's relaxed one, with no thermal motion, so the temperature enters only by the Fermi function. Spin–orbit coupling, localisation beyond the cell, and a real sample's impurities, voids and surfaces are left out.", "known_error": "It narrowly missed our bar on 93 measured amorphous metals with under 40% of Mn, Fe and Co. It was about 10% low on average, and the root-mean-square error of the logarithm was 26% (32% among films), against 53% for one constant. By a split made afterwards, the 71 that are based on transition metals give 21% against 28%, with 83% of clearly different pairs in the right order, where our bar is 85%. All ten that measure over 300 µΩ cm came out at 0.4 to 0.7 of that. Only one of the 93 held nitrogen, and none was a boride or phosphide of an early transition metal.", "at_300_k_microohm_cm": 157.0, "at_other_broadenings_microohm_cm": {"0.05 eV": 160.0, "0.2 eV": 154.0, "0.4 eV": 148.0}, "notes_on_the_results": {"cautions": ["Among the checked alloys that were calculated at 100 to 200 µΩ cm, one constant did as well as this method (22%), so a small difference from another such alloy may not be real."]}}, "density_of_states": {"method": "Our sums over the same levels, in r²SCAN without spin, by our plane-wave PAW DFT code, each broadened by exp(−x²/s²) with s = 0.15 eV, and counting both spins.", "known_error": "It wasn't checked against measurements. A measured Sommerfeld coefficient is larger than the bare one, by the electrons' coupling to vibrations and spins.", "at_the_fermi_level_per_ev_and_atom": 0.78}, "run_times": ["r²SCAN ground state and Kubo–Greenwood sums in our DFT code (100 atoms): 292 s on 16 vCPUs (AMD EPYC)."]}